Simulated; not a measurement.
{"formula": "ScHf2Zr", "space_group": "R3m", "property": "orbital make-up of the electronic states", "method": {"name": "r²SCAN, with Löwdin's projections of the states", "program": "our DFT code", "known_error": "In our tests on 61 crystals, our DFT code and VASP agreed within 0.05 eV on a centre and 1 point on a share nine times in ten, but another choice of orbitals often changes a share by 10 to 60% of itself, and typically moves a centre by 0.1 eV, or by 0.3 for an early metal's d and 0.7 for a metal's p."}, "notes": ["Our DFT code projects the states on free atoms' orbitals, made orthogonal by Löwdin's method, and our own script averages over energy, so counts and shares are approximate.", "A shell's centre is the mean energy of the middle 80% of its filled states, over all its element's atoms, and its marks are the means around their 10% and 90% points. Its count includes its share of the bonds, so a formally empty shell has one too.", "Energies are from the Fermi level, and states are counted down to −17 eV. A shell may have gaps between its marks, so its centre is a mean and needn't be a level. Weight in a distant band can pull a mark far out, and the centre too.", "Densities of states are of both spins, and are converged to about 5%, except beside narrow peaks and in dips. Those at the Fermi level are averaged over about 0.1 eV, so beside a steep edge they take in its tail.", "The rest of the states lies in shells that aren't named, such as most elements' outer s, or in no orbital, as between the atoms. Most metals' empty p shells aren't projected on, so their neighbours' counts and shares take in part of that weight.", "The d shell of Sc is wide enough to take in part of the neighbours' states, so its weight in the filled states and at the Fermi level can be too high.", "These states are calculated without spin–orbit coupling, which would split Hf 5d."], "values": {"filled_shells": {"Sc 3d": {"electrons_per_atom": 1.8, "centre_eV": -1.0, "lower_mark_eV": -2.6, "upper_mark_eV": -0.2}, "Hf 5d": {"electrons_per_atom": 3.1, "centre_eV": -1.36, "lower_mark_eV": -2.8, "upper_mark_eV": -0.3}, "Zr 4d": {"electrons_per_atom": 3.1, "centre_eV": -1.51, "lower_mark_eV": -3.0, "upper_mark_eV": -0.3}}, "states_at_the_fermi_level_per_eV_per_atom": 1.31, "mean_states_per_eV_per_atom_in_ranges_from_the_fermi_level": {"−1.5 to 0 eV": 1.19, "−0.3 to 0 eV": 1.31, "0 to 0.3 eV": 1.11, "0 to 1.5 eV": 1.27}, "shares_at_the_fermi_level_percent": {"Hf 5d": 41, "Sc 3d": 21, "Zr 4d": 18, "the rest": 19}, "states_at_the_fermi_level_per_eV_per_atom_of_its_element": {"Sc 3d": 1.12, "Hf 5d": 1.08, "Zr 4d": 0.96}}, "structure": {"cell": {"a": 3.222, "c": 30.883}, "sites": [["Sc", "3a", 0, 0, 0], ["Hf", "3a", 0, 0, 0.2491], ["Hf", "3a", 0, 0, 0.4179], ["Zr", "3a", 0, 0, 0.8339]], "relaxed_in": "r²SCAN", "starting_structure": "a calculated one from the Alexandria database"}, "ground_state": {"method": "r²SCAN", "program": "our DFT code", "energy_above_hull_meV_per_atom": 74, "magnetic_order": "none"}, "notes_on_the_results": {"notes": ["Within 1.5 eV of the Fermi level the density of states, per eV and atom and averaged over about 0.1 eV, is highest (1.55) at +1.25 eV. Within 1.5 eV of the Fermi level it is lowest (0.94) at −1.00 eV."]}, "run_times": {"this_property": ["Our DFT code, r²SCAN single point with density of states (4 atoms, 13×13×13 k-mesh, 24×24×24 k-mesh for the density of states): 94 s on 16 vCPUs (Intel Xeon)."]}}